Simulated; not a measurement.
{"formula": "Zr2Rh2Zn", "space_group": "Immm", "property": "relaxed structure and formation energy", "method": {"name": "r²SCAN", "program": "dft", "known_error": "On alloys and other crystals with few anions or none in our tests, it missed measured formation enthalpies by 0.05 eV per atom and volumes by 1.5% on average. Its competing phases and elements may have used any of our builds. Put on one zero, their energies agreed within 0.13 meV per atom in nine of ten, but about one magnetic run in fifty ended in another state."}, "notes": ["A learned potential took the relaxation's first steps, and DFT finished it. No distortion of lower symmetry was looked for, except any that an order of spins or orbitals brings, so the crystal may be unstable against one.", "The hull is built from a list of measured and predicted phases of these elements, in the same method. Most of those were relaxed by a learned potential and then loosely by DFT, which in a few left the potential's cell as it was.", "In our tests the cohesive energies of 22 transition metals missed by 0.4 eV per atom on average, and a compound carries its elements' errors in proportion.", "The states at the Fermi level are averaged over about 0.1 eV.", "The formation energy is relative to ω-Zr (lower in r²SCAN than its usual form), fcc Rh and hcp Zn.", "Our list of phases has no other structure of this formula, so none was compared."], "values": {"formation_energy_eV_per_atom": -0.716, "energy_above_hull_meV_per_atom": 74, "cohesive_energy_eV_per_atom": 5.46, "band_gap_eV": 0.0, "states_at_fermi_level_per_eV_per_atom": 0.82, "unenhanced_sommerfeld_coefficient_mJ_per_K2_per_mol_of_atoms": 1.94, "density_g_per_cm3": 8.57, "volume_Å3_per_atom": 17.59, "magnetic_order": "none", "dimensions_of_bonding": 3, "is_polar": false, "nearest_neighbours_Å": {"Rh–Zn": 2.57, "Zr–Rh": 2.68}, "neighbours": {"Zr": "6 Rh (2 at 2.68 and 4 at 2.91 Å), 5 Zr (1 at 3.01 and 4 at 3.57 Å) and 4 Zn (2 at 3.08 and 2 at 3.16 Å)", "Rh": "2 Zn at 2.57 Å, 2 Rh at 2.64 and 2.92 Å and 6 Zr (2 at 2.68 and 4 at 2.91 Å)", "Zn": "4 Rh at 2.57 Å and 8 Zr (4 at 3.08 and 4 at 3.16 Å) [distorted icosahedron]"}, "lowest_mixture_of_other_formulas": [{"formula": "ZrRhZn", "space_group": "Cmcm", "share_of_atoms": 0.6, "formation_energy_eV_per_atom": -0.735, "structure_is_from": "Alexandria"}, {"formula": "ZrRh", "space_group": "Pnma", "share_of_atoms": 0.4, "formation_energy_eV_per_atom": -0.871, "structure_is_from": "the Materials Project"}], "energy_above_that_mixture_meV_per_atom": 74}, "structure": {"cell": {"a": 4.219, "b": 5.56, "c": 7.498}, "sites": [["Zr", "4i", 0, 0, 0.2991], ["Rh", "4g", 0, 0.263, 0], ["Zn", "2b", 0, 0.5, 0.5]], "relaxed_in": "r²SCAN", "before_relaxation": {"source": "a calculated one from the Alexandria database", "space_group": "Immm", "cell": {"a": 4.236, "b": 5.595, "c": 7.588}, "sites": [["Zr", "4i", 0, 0, 0.2996], ["Rh", "4g", 0, 0.2637, 0], ["Zn", "2b", 0, 0.5, 0.5]]}}, "notes_on_the_results": {"notes": ["No lower state came from starting with parallel or opposed spins."]}, "run_times": {"relaxation_and_ground_state": ["The learned potential PET-MAD, first guess at the structure, which DFT may not use (5 atoms): 15 s on 4 vCPUs (Intel Xeon).", "r²SCAN single point, 15 runs: from 9 s (5 atoms, 576 k-points, light settings) to 27 s (10 atoms, 250 k-points, spin-polarised, light settings) on 4 vCPUs, summing to 4.0 min.", "r²SCAN single point, 3 runs (10 atoms, spin-polarised, light settings): from 7 s (288 k-points) to 14 s (250 k-points) on 16 vCPUs, summing to 30 s.", "r²SCAN relaxation (5 atoms, 576 k-points, 7 steps): 29 s on 4 vCPUs (Intel Xeon).", "r²SCAN single point with band energies (5 atoms, 576 k-points, bands at 398 k-points): 16 s on 4 vCPUs (AMD EPYC).", "Together these used 28 vCPU-minutes."]}}